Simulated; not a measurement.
{"formula": "YCuTe2", "space_group": "P2/m", "property": "spin–orbit splittings at the band edges", "method": {"name": "r²SCAN with spin–orbit coupling", "program": "dft", "known_error": "In our tests on 11 semiconductors with no atom heavier than tellurium, r²SCAN's split-off energies were typically 5% under the measured ones (in Carrier and Wei, arXiv:cond-mat/0403409), while its gaps are usually too narrow, and its spin splittings have had only one test against measurement (Sakano et al., arXiv:1205.3005)."}, "notes": ["The bands, and so the gap, were made self-consistent with spin–orbit coupling, with no atom moved.", "The crystal has an inversion, which with time reversal keeps every level twofold, so no band's spins are split.", "Coordinates of k are in the reciprocal axes of the conventional cell.", "The remaining notes are on the crystal's structure and ground state.", "r²SCAN+rVV10 puts Cu's and Ag's filled d levels too high, so such a compound's gap is typically 0.6 to 1.1 eV too narrow, and can close.", "With spin–orbit coupling a gap in r²SCAN+rVV10 is usually too narrow, so it needn't be nearer the real one than the gap without."], "values": {"r²SCAN_gap_without_the_coupling_eV": 0.36, "r²SCAN_gap_with_the_coupling_eV": 0.13, "valence_top_at": "Γ", "conduction_bottom_at": "zone-boundary point k = (0.5, 0.5, −0.5)", "valence_split_off_energy_eV": 0.69, "valence_spin_splitting_meV": 0, "valence_spin_splitting_coefficient_α_eV_Å": 0, "conduction_spin_splitting_meV": 0, "conduction_spin_splitting_coefficient_α_eV_Å": 0}, "measured": ["Measured on YCuTe2 (low-temperature trigonal, P-3m1): band gap 0.6 eV (ceramic)."], "structure": {"cell": {"a": 6.863, "b": 4.305, "c": 7.446, "beta": 90.74}, "sites": [["Y", "1a", 0, 0, 0], ["Y", "1f", 0, 0.5, 0.5], ["Cu", "2m", 0.3517, 0, 0.34], ["Te", "2m", 0.2622, 0, 0.6752], ["Te", "2n", 0.2665, 0.5, 0.1637]], "relaxed_in": "r²SCAN+rVV10", "starting_structure": "a calculated one from the Materials Project"}, "ground_state": {"method": "r²SCAN+rVV10", "program": "dft", "energy_above_hull_meV_per_atom": 22, "magnetic_order": "none"}, "notes_on_the_results": {"notes": ["Without the coupling, the valence edge at Γ has three levels within 36 meV. With it, the second pair of levels there lies 42 meV lower than the first, and the third 708 meV lower. That fits one threefold level which the crystal field has split, with a split-off energy of 687 meV, though the levels' orbitals weren't examined.", "Without the coupling, the conduction edge isn't a threefold level that lies clear of the other bands, so it gets no split-off energy."]}, "run_times": {"this_property": ["r²SCAN single point, 2 runs (8 atoms): 8 s (48 k-points) and 14 s (180 k-points) on 4 vCPUs (Intel Xeon 6975P-C).", "r²SCAN single point with band energies, 2 runs (8 atoms, 108 k-points): 16 s (bands at 182 k-points) and 19 s (bands at 20 k-points) on 4 vCPUs (AMD EPYC).", "r²SCAN+SOC single point with band energies (8 atoms, 72 k-points, with a search for the band edges over many further k-points): 15 s on 16 vCPUs (AMD EPYC).", "Together these used 7.8 vCPU-minutes."]}}